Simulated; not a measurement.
{"material": "amorphous Ga₂₁Te₇₉", "nominal_atomic_percent": {"Ga": 21.0, "Te": 79.0}, "how_its_cells_were_made": "A learned potential (a NEP) cooled 6 melts of about 100 atoms (starting temperature 1200 K) at 0.7 K/ps, under 0.3 GPa, and another, PET-MAD, annealed them. VASP, in r²SCAN+rVV10 without spin, then relaxed each glass's atoms and volume at 0 K. The melts were cooled under a load, which was chosen to bring six trial glasses near their measured densities. So fast a quench leaves more disorder than a real glass has, and the composition may really crystallise or unmix.", "cell": "Number 6 of 6. One cell's values scatter about the glass's.", "atoms_in_the_cell": {"Ga": 20, "Te": 77}, "structure": {"method": "A learned potential's quench, last relaxed in r²SCAN+rVV10 by our DFT code.", "cubic_cell_side_angstrom": 15.062, "positions_angstrom": {"Ga": [[5.85, 3.42, 14.7], [13.62, 0.9, 8.95], [3.36, 13.44, 8.15], [6.57, 0.43, 8.72], [8.95, 8.04, 11.12], [11.8, 13.6, 0.81], [14.7, 12.45, 8.73], [1.9, 9.61, 8.48], [5.76, 8.33, 12.36], [3.37, 5.31, 8.52], [8.91, 5.17, 13.85], [12.58, 12.7, 5.65], [13.77, 10.51, 0.3], [4.32, 0.09, 0.55], [1.32, 9.58, 12.64], [4.16, 14.11, 4.12], [14.09, 4.83, 2.81], [13.16, 6.18, 6.35], [10.61, 10.8, 2.98], [1.47, 4.7, 5.18]], "Te": [[2.9, 12.14, 2.89], [10.04, 5.78, 10.31], [4.72, 0.17, 11.81], [12.55, 13.64, 9.7], [3.63, 6.81, 12.86], [4.09, 4.71, 4.49], [12.8, 8.36, 12.51], [10.89, 12.83, 7.65], [7.05, 6.37, 2.59], [6.43, 0.87, 6.09], [0.16, 14.78, 0.43], [11.66, 7.24, 1.97], [15.0, 6.73, 4.48], [14.07, 12.63, 1.93], [8.84, 0.74, 9.85], [14.15, 11.03, 12.79], [10.54, 9.99, 10.63], [0.31, 8.7, 1.33], [9.96, 13.36, 2.67], [6.95, 11.42, 0.23], [0.79, 2.95, 3.24], [11.72, 4.04, 3.53], [10.85, 12.67, 13.65], [11.87, 14.82, 4.26], [5.15, 10.82, 13.15], [7.68, 3.07, 12.8], [0.32, 7.2, 12.33], [3.73, 2.03, 13.9], [12.23, 2.88, 9.93], [9.24, 4.31, 1.2], [12.51, 1.07, 0.85], [14.68, 3.26, 13.86], [4.16, 1.29, 2.81], [9.54, 0.05, 13.51], [1.05, 4.09, 7.79], [11.06, 7.73, 6.05], [2.55, 9.41, 14.99], [9.09, 2.97, 8.29], [8.64, 9.52, 4.1], [13.8, 5.91, 0.36], [6.57, 7.92, 9.83], [14.05, 1.02, 6.31], [3.24, 0.23, 6.34], [6.82, 14.23, 0.55], [6.61, 13.32, 4.65], [3.07, 7.6, 7.36], [8.79, 6.2, 6.65], [14.41, 4.09, 11.27], [3.02, 10.32, 10.8], [0.69, 0.97, 10.42], [3.11, 11.27, 6.64], [8.13, 4.44, 4.65], [1.61, 13.39, 10.22], [12.84, 10.5, 4.27], [11.92, 1.55, 13.24], [11.32, 5.54, 12.76], [2.67, 4.63, 1.69], [6.3, 10.72, 3.17], [15.06, 13.35, 6.26], [8.27, 11.58, 10.28], [14.41, 9.89, 8.57], [4.05, 4.61, 11.06], [5.53, 13.26, 9.58], [5.54, 9.84, 7.45], [8.08, 10.96, 7.56], [14.6, 6.3, 8.53], [4.93, 7.36, 4.18], [11.21, 9.65, 0.54], [2.66, 13.11, 0.29], [7.08, 2.4, 1.76], [9.19, 1.68, 5.86], [8.06, 7.72, 13.64], [5.18, 5.92, 0.37], [4.49, 1.9, 9.51], [12.34, 3.69, 6.19], [5.26, 4.15, 7.2], [6.92, 5.15, 10.74]]}}, "density": {"method": "The volume that VASP's r²SCAN+rVV10 gave after the learned potential's quench.", "known_error": "It was about 4% under the measured density in 32 chalcogenide glasses and films.", "g_per_cm3": 5.45}, "thermal_conductivity": {"method": "Calculated by the harmonic theory of Allen and Feldman, in r²SCAN+rVV10 without spin, by our plane-wave PAW DFT code. That relaxed the cell's atoms again at its volume, to 0.003 eV/Å, and found its force constants by perturbation theory, at 420 eV and Γ. They were interpolated to 4×4×4 wavevectors. The long-ranged forces of the Born charges are left out in this cell, where the filled and empty levels at that k-point, which may be a defect's, lie within 0.5 eV, and the levels there are smeared by 0.05 eV. A mode's diffusivity sums its couplings to the others by the heat flux, and we gave that sum's delta function a Gaussian's standard deviation of 0.29 meV, which is four spacings of the lower half of the modes. The modes have Bose–Einstein statistics, and the structure is frozen at every temperature. Anharmonicity, the long free paths of sound waves, any electrons' heat and a film's interfaces are left out.", "known_error": "It usually reads low, and it failed its check on changes. For about 35 chalcogenide glasses and films at room temperature, it gave a median of about 0.75 of the measured value, and 0.6 to 1.15 for eight in ten. Most bulk selenides read about 0.7, as did Ge₂Sb₂Te₅, the best-measured film, while one laboratory's films and two Te-rich glasses mostly read high. It followed the changes among bulk Ge–Ga–Se glasses, but among like tellurides it did worse than assuming none. Other temperatures are unchecked, and many such glasses soften or crystallise below 600 K.", "at_300_k_w_per_m_k": 0.123, "along_x_y_and_z_at_300_k_w_per_m_k": [0.118, 0.129, 0.122], "by_temperature_w_per_m_k": {"100 K": 0.117, "150 K": 0.12, "200 K": 0.122, "250 K": 0.123, "300 K": 0.123, "400 K": 0.123, "500 K": 0.124, "600 K": 0.124}, "notes_on_the_results": {"cautions": ["It had an imaginary mode of 8.4 cm⁻¹ at Γ, and was pushed along that and relaxed again."]}}, "run_times": ["r²SCAN+rVV10 relaxation, perturbation theory and Allen–Feldman sums in our DFT code (97 atoms): 5,638 s on 16 vCPUs (AMD EPYC)."]}